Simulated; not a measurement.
{"formula": "NaCuTiS3", "space_group": "Pnma", "property": "point defect", "of": {"defect": "Mg on Na's site"}, "method": {"name": "r²SCAN supercell at one k-point, searched from several starting structures in PBEsol, corrected for its size, and set against HSE06's band edges", "program": "VASP 6.6.1, with our DFT code for the band edges and the permittivity, and pydefect 0.10.1 for the correction"}, "notes": ["Only the nearest neighbours are listed, so longer bonds may be left out.", "The remaining notes are on the crystal's structure and ground state.", "r²SCAN puts Cu's and Ag's filled d levels too high, so such a compound's gap is typically 0.6 to 1.1 eV too narrow, and can close."], "caution": "Some of these results are doubtful; see the notes after them.", "values": {"host_band_gap_eV": 0.96, "stable_charges": [1, 0], "further_charges_may_be_stable": true, "transition_levels": [{"charges": "+1/0", "above_valence_band_eV": null, "below_conduction_band_eV": null}], "formation_energy_with_fermi_level_at_valence_band_top_eV": {"+1": 0.1, "0": null}, "formation_energy_with_fermi_level_in_mid_gap_eV": 0.58, "growth_for_these_energies": {"favours_the_defect": "most", "chemical_potentials_from_elements_at_0_K_eV": {"Mg": -2.36, "Na": -1.72}, "in_equilibrium_with": ["elemental Cu", "solid MgS from the Materials Project", "solid CuTi₂S₄ from the Materials Project"]}}, "structure": {"cell": {"a": 12.886, "b": 3.572, "c": 9.587}, "sites": [["Na", "4c", 0.234, 0.25, 0.0421], ["Cu", "4c", 0.4885, 0.25, 0.5947], ["Ti", "4c", 0.0116, 0.25, 0.3258], ["S", "4c", 0.0948, 0.25, 0.5653], ["S", "4c", 0.3665, 0.25, 0.761], ["S", "4c", 0.401, 0.25, 0.3728]], "relaxed_in": "r²SCAN", "starting_structure": "a calculated one from the Materials Project"}, "ground_state": {"method": "r²SCAN", "program": "our DFT code", "energy_above_hull_meV_per_atom": 0, "magnetic_order": "none"}, "notes_on_the_results": {"notes": ["Charges from +1 to −1 were calculated, in a supercell of 72 atoms whose images lie 9.6 Å apart. There, at one mean-value k-point, away from Γ, VASP relaxed eleven defect structures with PBEsol, and then, with r²SCAN, the best at each charge that the defect held. A relaxation stops, often at its first step in the second functional, once it is predicted to gain under 4 meV more in the first or 8 meV in the second, and that gain is counted. One that runs out of steps may have up to 50 meV left. The size correction (after Kumagai and Oba) uses a static permittivity of 10 to 74 by axis, from our DFT code's perturbation theory with r²SCAN. That functional gives this crystal a direct gap of only 0.29 eV, so the permittivity is a rough one, from a coarse k-mesh that avoids the points of high symmetry.", "Aligned by the mean electrostatic potential, HSE06's valence-band top lies 0.42 eV below r²SCAN's, and its conduction-band bottom 0.24 eV above r²SCAN's, whose gap is 0.29 eV with the supercell's settings. Unless it is said below, a deep level stays put while those edges move, so its depth changes by that edge's shift.", "The level (+1/0) isn't settled: at a charge of 0, not every starting structure settled in the search for a distortion that traps its electron. It isn't known whether the defect can turn negative.", "At a charge of +1, it has 5 S at 2.53 to 2.59 Å, where Na had 7 S at 2.85 to 3.19 Å and 3 Cu at 3.42 Å (of which 3 Cu are now 3.87 to 4.54 Å away and 3 S are now 4.12 to 4.16 Å away), and lies 1.4 Å off the site.", "At a charge of −1 the extra electrons spread widely from each of the search's usual starting structures that settled in PBEsol, whose conduction band lies too low. So four distorted starting structures were relaxed again at a k-point where that band lies 0.28 eV higher. None gave a settled structure with those electrons localised in the gap. A DX centre isn't ruled out.", "These further numbers aren't settled. With a calculated band mass of 1.3 free-electron masses, a hydrogen-like model would bind the electron at a charge of 0 by roughly 0.025 eV.", "These numbers aren't settled, and are only for information. With the Fermi level at the valence-band top, the formation energy came out at 1.03 eV or less at a charge of 0. A bound isn't a run's energy, but that of the next charge with a weakly bound carrier added."], "on_the_method": {"known_error": "Twenty donors' levels were 0.15 eV from measured ones on average, but the seven deeper than 0.1 eV were 0.4 off and the worst 1.4; formation energies were 0.5 eV off for Schottky and Frenkel pairs, nearly all in halides, and a like calculation of neutral oxygen vacancies was 0.8 eV off."}}, "run_times": {"this_property": ["Our DFT code, r²SCAN single point (24 atoms, 20 k-points): 12 s on 4 vCPUs (AMD EPYC).", "Our DFT code, HSE06 single point with band energies, 2 runs (24 atoms, 48 k-points): 2.6 min (bands at 1 k-point) and 3.3 min (bands at 5 k-points) on 32 vCPUs (AMD EPYC).", "Our DFT code, HSE06 single point (24 atoms, 48 k-points): 2.5 min on 32 vCPUs (AMD EPYC).", "Our DFT code, r²SCAN single point with band energies (24 atoms, 48 k-points, bands at 4 k-points): 13 s on 4 vCPUs (AMD EPYC).", "Our DFT code, r²SCAN DFPT permittivity and Born charges with their ground state (24 atoms, 24 k-points): 6.5 min on 16 vCPUs (AMD EPYC).", "Our DFT code, r²SCAN DFPT Γ-point phonons with their ground state (24 atoms, 24 k-points): 51 min on 16 vCPUs (AMD EPYC).", "pydefect, finite-size charge corrections, 15 runs: 2 to 4 s each on 4 vCPUs, summing to 46 s.", "Its runs, timed or not, include those on the perfect crystal, and any on an element, but not those behind its hull of competing phases."]}}